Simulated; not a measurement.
{"formula": "W3NiRh4", "space_group": "I4/mmm", "property": "electric field gradients and quadrupole couplings", "method": {"name": "r²SCAN", "program": "our DFT code", "known_error": "In our tests on 74 crystals, 83 quadrupole couplings of various elements lay typically 10% from the measured ones, and within 25% four times in five, though small ones can be far off."}, "notes": ["The gradients are for atoms at rest. Vzz is the tensor's principal value of largest size. A coupling is the size of eQVzz/h, for the isotope's tabulated quadrupole moment Q (Stone, IAEA, INDC(NDS)-0833, 2021). A site's number counts its element's sites in the structure's order.", "Spin–orbit coupling is left out, which can move the gradients at and beside W. In our tests it moved some heavy elements' by next to nothing, and Bi's in Bi₂Se₃ by over half.", "The gradient at Ni is less sure than the known error says. In our repeats of gradients over 0.3 × 10²¹ V/m² that passed our other checks, our DFT code's and VASP's sizes differed by over a quarter at 17 of 48 sites of Ni and 12 of 44 of Ir, against 4% of all others.", "We haven't compared a gradient at W1 and W2 with measurement, so the known error doesn't cover it."], "caution": "Some of these results are doubtful; see the notes after them.", "values": {"sites": {"W1": {"Vzz_1e21_V_per_m2": 2.68, "asymmetry": 0.0}, "W2": {"Vzz_1e21_V_per_m2": 1.27, "asymmetry": 0.0}, "Ni": {"Vzz_1e21_V_per_m2": -1.18, "asymmetry": 0.0, "Vzz_axis": "along c", "isotope": "61Ni", "quadrupole_coupling_size_MHz": 4.62, "highest_NQR_line_MHz": 2.31}, "Rh": {"Vzz_1e21_V_per_m2": -1.28, "asymmetry": 0.93}}}, "structure": {"cell": {"a": 3.85, "c": 15.123}, "sites": [["W", "2a", 0, 0, 0], ["W", "4e", 0, 0, 0.2539], ["Ni", "2b", 0, 0, 0.5], ["Rh", "8g", 0, 0.5, 0.1206]], "relaxed_in": "r²SCAN", "starting_structure": "a calculated one from the Alexandria database"}, "ground_state": {"method": "r²SCAN", "program": "our DFT code", "energy_above_hull_meV_per_atom": 63, "magnetic_order": "none"}, "notes_on_the_results": {"notes": ["By Löwdin's projections, Ni's d orbitals hold 8.79 electrons, and dxy + dx²−y² − (dxz + dyz)/2 − dz² is −0.06, with z along the axis of Vzz. These counts move charge from anions to cations, so they compare only between sites with like neighbours, and to about 0.03 electron. A positive imbalance makes Vzz more positive, but uneven p orbitals, which aren't counted, often outweigh it.", "At W1, W2 and Rh, a coarser mesh of k-points may change the gradient by up to a quarter, or by 0.04 × 10²¹ V/m² where it is small.", "Where the asymmetry is near 1, Vzz's sign and axis say little."]}, "run_times": {"this_property": ["Our DFT code, r²SCAN single point with electric field gradients (8 atoms, 3,888 k-points): 21 s on 16 vCPUs (AMD EPYC).", "Our DFT code, r²SCAN single point with electric field gradients (8 atoms, 1,728 k-points): 33 s on 4 vCPUs (AMD EPYC).", "Our DFT code, r²SCAN single point (8 atoms, 800 k-points): 25 s on 4 vCPUs (Intel Xeon).", "Together these used 9.5 vCPU-minutes."]}}